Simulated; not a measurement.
{"formula": "Cu2SiS3", "space_group": "Cc", "property": "Seebeck coefficient against doping and temperature", "of": {"carriers": "electrons"}, "method": {"name": "Boltzmann equation at a constant relaxation time, on r²SCAN's bands with spin–orbit coupling", "program": "The DFT code and BoltzTraP2 26.3.1"}, "notes": ["BoltzTraP2 interpolated the bands from 399 k-points that symmetry leaves distinct, and misses further points near the edges by about 1 meV.", "Each mass is that of one parabolic band with as many electrons and the same conductivity or Seebeck coefficient.", "The values without an axis are for grains of all orientations side by side. In so low a symmetry the axes are the conductivity's principal ones, which are found anew at each doping and temperature.", "While one sign of carrier conducts, the coefficient depends on how the relaxation time changes with energy, and not on its length. The second set of values has scattering in proportion to the density of states, which in doped crystals missed measurements by more, nearly always falling short, and sometimes had the wrong sign.", "Doping only moves the Fermi level in the static crystal's bands, which is crude at 10²¹ per cm³. Phonon drag and polarons are left out, and whether the crystal can be so doped or so heated isn't calculated.", "The remaining notes are on the crystal's structure and ground state.", "r²SCAN puts Cu's and Ag's filled d levels too high, so such a compound's gap is typically 0.6 to 1.1 eV too narrow, and can close."], "caution": "Some of these results are doubtful; see the notes after them.", "values": {"net_doping_per_cm3": [1e+18, 1e+19, 1e+20, 1e+21], "seebeck_coefficient_microvolt_per_K": {"300 K": [-352, -178, -113, -73], "600 K": [-557, -368, -224, -122], "900 K": [-686, -490, -307, -158]}, "seebeck_coefficient_with_scattering_by_density_of_states_microvolt_per_K": {"300 K": [-279, -101, 33, 8], "600 K": [-409, -215, -47, 28], "900 K": [-512, -315, -128, 2]}, "seebeck_coefficient_by_axis_microvolt_per_K": {"best conducting": {"300 K": [-357, -184, -118, -75], "600 K": [-564, -375, -230, -126], "900 K": [-694, -498, -315, -164]}, "second": {"300 K": [-349, -175, -117, -78], "600 K": [-565, -376, -234, -126], "900 K": [-692, -496, -312, -158]}, "third": {"300 K": [-345, -169, -97, -54], "600 K": [-529, -339, -195, -104], "900 K": [-655, -459, -278, -139]}}, "conductivity_over_relaxation_time_1e18_per_ohm_m_s": {"300 K": [0.085, 0.79, 5.0, 25], "600 K": [0.047, 0.45, 3.6, 22], "900 K": [0.028, 0.28, 2.5, 19]}, "conductivity_over_relaxation_time_by_axis_1e18_per_ohm_m_s": {"best conducting": {"300 K": [0.12, 1.2, 7.9, 41], "600 K": [0.071, 0.68, 5.6, 36], "900 K": [0.044, 0.43, 4.0, 31]}, "second": {"300 K": [0.07, 0.64, 3.8, 22], "600 K": [0.039, 0.37, 3.0, 19], "900 K": [0.024, 0.24, 2.2, 16]}, "third": {"300 K": [0.064, 0.59, 3.3, 12], "600 K": [0.031, 0.3, 2.2, 11], "900 K": [0.016, 0.16, 1.4, 8.9]}}, "undoped_seebeck_coefficient_microvolt_per_K": {"900 K": -336}, "undoped_seebeck_coefficient_with_scattering_by_density_of_states_microvolt_per_K": {"900 K": -840}, "undoped_seebeck_coefficient_by_axis_microvolt_per_K": {"best conducting": {"900 K": -317}, "second": {"900 K": -424}, "third": {"900 K": -266}}, "undoped_conductivity_over_relaxation_time_1e18_per_ohm_m_s": {"900 K": 0.0004}, "undoped_conductivity_over_relaxation_time_by_axis_1e18_per_ohm_m_s": {"best conducting": {"900 K": 0.00064}, "second": {"900 K": 0.00033}, "third": {"900 K": 0.00024}}, "undoped_carriers_of_each_sign_per_cm3": {"900 K": 9700000000000000.0}, "fermi_level_above_the_conduction_band_bottom_eV": {"300 K": [-0.04, 0.04, 0.15, 0.27], "600 K": [-0.17, -0.05, 0.08, 0.24], "900 K": [-0.37, -0.19, -0.01, 0.2]}, "conductivity_mass_in_electron_masses": {"300 K": [0.33, 0.35, 0.56, 1.1], "600 K": [0.6, 0.63, 0.79, 1.3], "900 K": [1.0, 1.0, 1.1, 1.5]}, "seebeck_mass_in_electron_masses": {"300 K": [0.33, 0.37, 0.9, 2.5], "600 K": [0.82, 0.87, 1.3, 2.3], "900 K": [1.5, 1.5, 1.7, 2.2]}, "highest_power_factor_over_relaxation_time_1e10_W_per_m_K2_s": {"300 K": 14, "600 K": 33, "900 K": 46}, "doping_at_that_power_factor_per_cm3": {"300 K": 8e+20, "600 K": 9e+20, "900 K": 1e+21}, "seebeck_coefficient_at_that_power_factor_microvolt_per_K": {"300 K": -81, "600 K": -128, "900 K": -158}, "with_a_coefficient_of_at_least_100_microvolt_per_K": {"highest_power_factor_over_relaxation_time_1e10_W_per_m_K2_s": {"300 K": 12}, "doping_at_that_power_factor_per_cm3": {"300 K": 3e+20}, "seebeck_coefficient_at_that_power_factor_microvolt_per_K": {"300 K": -100}}, "gap_of_these_bands_eV": 1.61}, "structure": {"cell": {"a": 6.308, "b": 11.103, "c": 6.288, "beta": 108.32}, "sites": [["Cu", "4a", 0, 0.0875, 0], ["Cu", "4a", 0, 0.2549, 0.4969], ["Si", "4a", 0.0215, 0.4152, 0.0197], ["S", "4a", 0.3716, 0.4158, 0.1168], ["S", "4a", 0.3821, 0.2387, 0.6171], ["S", "4a", 0.387, 0.0758, 0.1442]], "relaxed_in": "r²SCAN", "starting_structure": "a calculated one from the Materials Project"}, "ground_state": {"method": "r²SCAN", "program": "dft", "energy_above_hull_meV_per_atom": 6, "magnetic_order": "none"}, "notes_on_the_results": {"notes": ["The bands have a gap of 1.61 eV, against a gap of 1.62 eV without spin–orbit coupling.", "Within 0.3 eV of their bottom, the conduction bands have minima at Γ (one valley), at the zone-boundary point k = (0, 1, 0) (one valley, 0.13 eV higher), at the zone-boundary point k = (0.5, 0.5, −0.5) (2 valleys, 0.18 eV higher) and at the zone-boundary point k = (0, 1, 0) (one valley, 0.28 eV higher). Here k is in the reciprocal axes of the conventional cell. Valleys with a barrier of under 15 meV between them count as one.", "The undoped values hang on the gap, and the coefficient above all on the assumption that electrons and holes have the same relaxation time. At 900 K they hold only for a perfect crystal, since a real one's defects can outnumber so few carriers. At 900 K the coefficient can be tens of μV/K off, since the sums count no state over 18 kT from the Fermi level. At 300 and 600 K the gap is too wide for the sums to give them.", "The highest power factor is sought among the dopings of 10¹⁷ to 10²¹ per cm³ that give the coefficient the carriers' own sign, and leave the Fermi level within 0.5 eV of the gap. At 900 K it is still rising at one of those limits. At 300 K its coefficient is under 100 μV/K in size, so the carriers' own conduction of heat would leave a poor thermoelectric."], "on_the_method": {"known_error": "In our only tests with gaps over 1 eV in r²SCAN, on three oxides and TiCoSb, whose gaps reach 2.2 eV, it fell short of all 14 measured coefficients, typically by a third."}}, "run_times": {"this_property": ["r²SCAN+SOC single point with band energies, 3 runs (12 atoms, 45 k-points): from 31 s (bands at 64 k-points) to 82 s (bands at 243 k-points) on 16 vCPUs (AMD EPYC), summing to 2.5 min.", "BoltzTraP2, band interpolation and Boltzmann transport (12 atoms, 24 bands, 399 irreducible k-points): 9 s on 4 vCPUs (AMD EPYC).", "BoltzTraP2, band interpolation and search for valleys (12 atoms, 24 bands, 399 irreducible k-points): 5 s on 4 vCPUs (AMD EPYC).", "Together these used 41 vCPU-minutes."]}}